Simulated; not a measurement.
{"formula": "EuCu(SeO3)2", "space_group": "C2/c", "property": "magnetic ground state among collinear orders", "method": {"name": "r²SCAN+U (U = 3 eV on Cu)", "program": "dft", "known_error": "It can choose the wrong order, or give one to a crystal that really has none, and on three antiferromagnets of divalent Cu in our tests, r²SCAN with a U made the strongest coupling 1.3 to 1.9 times the measured one. Its competing phases and elements may have used any of our builds. Put on one zero, their energies agreed within 0.13 meV per atom in nine of ten, but about one magnetic run in fifty ended in another state."}, "notes": ["The moments are spins alone, and a site's is that within a sphere whose radius is about 0.4 of its atom's shortest bond.", "A label such as O1 counts that element's sites, in the structure's order.", "The polarisation is averaged over about 0.1 eV.", "r²SCAN can make the volume of a compound of divalent Eu 5% too small."], "caution": "Some of these results are doubtful; see the notes after them.", "values": {"magnetic_order": "ferrimagnetic", "kind_of_order_is_decided_in_this_method": false, "net_moment_μB_per_formula_unit": 6.0, "magnetisation_T": 0.47, "site_moments_μB": {"Eu": 6.4, "Cu": -0.39, "O1": -0.04, "O2": -0.04}, "spin_polarisation_at_fermi_level_percent": 100, "whole_band_gap_of_the_insulating_spin_eV": 3.79, "list_of_orders": [{"order": "the ground state's order (spins opposed in none of the Cu–Cu pairs at 4.72 Å, none at 7.22 Å, none of the Eu–Eu pairs at 7.25 Å and all of the Cu–Eu pairs at 3.63 Å)", "energy_meV_per_magnetic_atom": -9.1}, {"order": "spins opposed in all of the Cu–Cu pairs at 4.72 Å, none at 7.22 Å, none of the Eu–Eu pairs at 7.25 Å and all of the Cu–Eu pairs at 3.63 Å", "energy_meV_per_magnetic_atom": -6.1}, {"order": "spins opposed in none of the Cu–Cu pairs at 4.72 Å, all at 7.22 Å, all of the Eu–Eu pairs at 7.25 Å and half of the Cu–Eu pairs at 3.63 Å", "energy_meV_per_magnetic_atom": -5.2}, {"order": "parallel spins", "energy_meV_per_magnetic_atom": 0}]}, "structure": {"cell": {"a": 7.844, "b": 5.237, "c": 14.435, "beta": 91.84}, "sites": [["Eu", "4e", 0, 0.0677, 0.25], ["Cu", "4a", 0, 0, 0], ["Se", "8f", 0.1471, 0.5011, 0.4033], ["O", "8f", 0.05, 0.2092, 0.8877], ["O", "8f", 0.024, 0.2968, 0.0908], ["O", "8f", 0.2058, 0.4312, 0.2946]], "relaxed_in": "r²SCAN+U (U = 3 eV on Cu)", "starting_structure": "a calculated one from the Open Quantum Materials Database"}, "ground_state": {"method": "r²SCAN+U", "program": "dft", "energy_above_hull_meV_per_atom": 1}, "notes_on_the_results": {"notes": ["By their coarse meshes of k-points, the list's energies can be several meV off.", "The magnetic order is undecided, since the lowest states are too close to rank with confidence. One of them has opposed spins and no net moment, and the values are for another. Spins are opposed in all of the Cu–Eu pairs at 3.63 Å and in none of the Cu–Cu pairs at 4.72 Å.", "This is the lowest state found from 11 collinear starts. The list's distances and energies, per Eu or Cu atom, are from rougher runs with fewer k-points, on the structure relaxed from parallel spins. With the full k-points, and relaxed only where that promised a gain, this state lies 8.7 meV per Eu or Cu atom below parallel spins. Relaxing this order promised next to no gain, so its structure is the one to which the parallel start relaxed. The list leaves out further states, from −5.0 up.", "The electrons with a U may settle in several states, and this is the lowest that a search found in this cell.", "It is a half-metal, with its gap in the minority spin. r²SCAN puts europium's filled 4f states too high, which often closes a gap, and then makes its magnetic order and spin polarisation unreliable. In that functional the crystal's electrons nearly fill whole bands, so the real one may well be a semiconductor."]}}